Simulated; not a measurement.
{"formula": "Zr2CoRu", "space_group": "P4/mmm", "property": "orbital make-up of the electronic states", "method": {"name": "r²SCAN, with Löwdin's projections of the states", "program": "our DFT code", "known_error": "In our tests on 61 crystals, our DFT code and VASP agreed within 0.05 eV on a centre and 1 point on a share nine times in ten, but another choice of orbitals often changes a share by 10 to 60% of itself, and typically moves a centre by 0.1 eV, or by 0.3 for an early metal's d and 0.7 for a metal's p."}, "notes": ["Our DFT code projects the states on free atoms' orbitals, made orthogonal by Löwdin's method, and our own script averages over energy, so counts and shares are approximate.", "A shell's centre is the mean energy of the middle 80% of its filled states, over all its element's atoms, and its marks are the means around their 10% and 90% points. Its count includes its share of the bonds, so a formally empty shell has one too.", "Energies are from the Fermi level, and states are counted down to −12 eV, or −17 for Zr 4d. A shell may have gaps between its marks, so its centre is a mean and needn't be a level. Weight in a distant band can pull a mark far out, and the centre too.", "Densities of states are of both spins, and are converged to about 5%, except beside narrow peaks and in dips. Those at the Fermi level are averaged over about 0.1 eV, so beside a steep edge they take in its tail.", "The rest of the states lies in shells that aren't named, such as most elements' outer s, or in no orbital, as between the atoms. Most metals' empty p shells aren't projected on, so their neighbours' counts and shares take in part of that weight.", "The remaining notes are on the crystal's structure and ground state.", "r²SCAN puts the magnetic metals Cr, Fe and Co too low in energy beside many of their compounds, so one that has been made can seem unstable, most of all where that element is among its competing phases.", "r²SCAN can give a metal moments that are too large, or that the real one lacks, and can choose the wrong order."], "structure": {"cell": {"a": 4.586, "c": 3.232}, "sites": [["Zr", "2e", 0, 0.5, 0.5], ["Co", "1a", 0, 0, 0], ["Ru", "1c", 0.5, 0.5, 0]], "relaxed_in": "r²SCAN", "starting_structure": "a calculated one from the Alexandria database"}, "values": {"filled_shells": {"Zr 4d": {"electrons_per_atom": 3.0, "centre_eV": -2.57, "lower_mark_eV": -4.2, "upper_mark_eV": -0.7}, "Co 3d": {"electrons_per_atom": 7.8, "centre_eV": -2.34, "lower_mark_eV": -3.8, "upper_mark_eV": -1.2}, "Ru 4d": {"electrons_per_atom": 7.4, "centre_eV": -2.73, "lower_mark_eV": -4.0, "upper_mark_eV": -1.5}}, "states_at_the_fermi_level_per_eV_per_atom": 0.49, "mean_states_per_eV_per_atom_in_ranges_from_the_fermi_level": {"−1.5 to 0 eV": 0.76, "−0.3 to 0 eV": 0.45, "0 to 0.3 eV": 0.51, "0 to 1.5 eV": 0.87}, "shares_at_the_fermi_level_percent": {"Zr 4d": 57, "Co 3d": 12, "Ru 4d": 12, "the rest": 19}, "states_at_the_fermi_level_per_eV_per_atom_of_its_element": {"Zr 4d": 0.56, "Co 3d": 0.24, "Ru 4d": 0.23}}, "ground_state": {"method": "r²SCAN", "program": "our DFT code", "energy_above_hull_meV_per_atom": 17, "magnetic_order": "ferromagnetic"}, "notes_on_the_results": {"notes": ["Within 1.5 eV of the Fermi level the density of states, per eV and atom and averaged over about 0.1 eV, is highest (1.77) at +1.40 eV. Within 1.5 eV of the Fermi level it is lowest (0.43) at −0.40 eV."]}, "run_times": {"this_property": ["Our DFT code, r²SCAN single point with density of states (4 atoms, 704 k-points, 3,920-point k-mesh for the density of states, spin-polarised): 86 s on 4 vCPUs (Intel Xeon)."]}}